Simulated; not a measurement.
{"formula": "Sr2MgH6", "space_group": "P-3m1", "property": "point defect", "of": {"defect": "interstitial Sr"}, "method": {"name": "r²SCAN supercell at one k-point, searched from several starting structures in PBEsol, corrected for its size, and set against HSE06's band edges", "program": "VASP 6.6.1, with our DFT code for the band edges and the permittivity, and pydefect 0.10.1 for the correction"}, "notes": ["Charges from +2 to −2 were calculated, in a supercell of 54 atoms whose images lie 9.5 Å apart. There, at one mean-value k-point, away from Γ, VASP relaxed eleven defect structures with PBEsol, and then, with r²SCAN, the best at each charge that the defect held. A relaxation stops, often at its first step in the second functional, once it is predicted to gain under 4 meV more in the first or 8 meV in the second, and that gain is counted. One that runs out of steps may have up to 50 meV left. The size correction (after Kumagai and Oba) uses a static permittivity of 11.9 to 17.2 by axis.", "The remaining notes are on the crystal's structure and ground state.", "The gap in r²SCAN is typically 20 to 30% too narrow, by our tests."], "caution": "Some of these results are doubtful; see the notes after them.", "structure": {"cell": {"a": 5.471, "c": 4.187}, "sites": [["Sr", "2d", "1/3", "2/3", 0.2636], ["Mg", "1a", 0, 0, 0], ["H", "6i", 0.1767, 0.8233, 0.7652]], "relaxed_in": "r²SCAN", "starting_structure": "a calculated one from the Materials Project"}, "values": {"stable_charges": null, "transition_levels": null, "formation_energy_with_fermi_level_at_valence_band_top_eV": null, "formation_energy_with_fermi_level_in_mid_gap_eV": null}, "ground_state": {"method": "r²SCAN", "program": "our DFT code", "energy_above_hull_meV_per_atom": 5, "magnetic_order": "none"}, "notes_on_the_results": {"notes": ["The band edges are HSE06's, by our DFT code, 3.7 eV apart. Aligned by the mean electrostatic potential, HSE06's valence-band top lies 0.38 eV below r²SCAN's, and its conduction-band bottom 0.06 eV above r²SCAN's, whose gap is 3.28 eV with the supercell's settings. Unless it is said below, a deep level stays put while those edges move, so its depth changes by that edge's shift.", "The defect's levels aren't settled, since at a charge of 0 and −2 the whole cell rearranged. Started from the same rearrangement, the perfect supercell gains nothing that matters in PBEsol, so the rearrangement is the defect's own, and reaches too far for this cell.", "The study goes on without counting those runs of the defect, so none of the numbers below is settled. That leaves no calculated state at a charge of −2, though one there may be stable. It may lie far lower, so any formation energy below may be far too high, and any charge beyond those that were calculated is a guess. As the Fermi level rises through the gap, the defect's charge goes from +2 to +1, then 0. (+2/+1) lies 3.59 eV above the valence-band top and 0.13 eV below the conduction-band bottom. (+1/0) isn't settled: at a charge of 0, a state that holds its electron may be missing. It isn't known whether the defect can turn negative. At a charge of +1 the electron has a wide orbital made of the band's own states, so that electron's energy is counted from the conduction-band bottom, and moves with it from r²SCAN to HSE06.", "At a charge of +2, it has 9 H at 2.18 to 2.56 Å, and one Mg atom has moved 2.0 Å away from it. At a charge of +1, with one unpaired electron and 48% of the atoms' spin on six Sr, it has 9 H at 2.19 to 2.60 Å, and one Mg atom has moved 2.0 Å away from it.", "Formation energy, not settled: 1.10 eV with the Fermi level in mid-gap (−2.62 eV at the valence-band top and 4.67 eV or less at the conduction-band bottom), with a chemical potential, counted from the element at 0 K, of −1.05 eV for Sr, in equilibrium with elemental Mg, solid SrH₂ from the Materials Project and solid SrMgH₄ from the Materials Project. By these energies the crystal can't form from H₂ at 1000 K and 1 bar (−0.71 eV for H), so, of the growths that its competing phases allow, the one that needs the least of that gas is taken, whether or not it is the best. Where the energy is below zero, the defect would form until it had moved the Fermi level. These energies put the crystal 5 meV per atom above its competing phases of other formulas, which is within the functional's error, so it is taken as level with them, which narrows the chemical potentials' range or fixes them.", "At a charge of 0 and −2 at least one starting structure didn't settle, or rearranged the whole cell, and is left out.", "These further numbers aren't settled. States at a charge of 0 and −2 aren't counted, since the whole cell rearranged. If they are counted, then by r²SCAN's own states, at +2, +1, 0, −1 and −2, (+1/0) lies 0.09 eV below the conduction-band bottom, and the uncounted state at a charge of −2 misses being stable by 1.03 eV. A carrier in a wide orbital is counted from its band edge there, and moves with it from r²SCAN to HSE06. The energy of so spread an electron depends on the cell. At its one k-point, the perfect crystal's lowest empty level lies 0.53 eV above the conduction-band bottom.", "Only its likeliest places were calculated, so a lower one may have been missed. At a charge of +2 and +1 it has pushed one Mg so far that it may have taken that atom's site, and left that atom as the interstitial. The two may then cost less apart. Only the nearest neighbours are listed, so longer bonds may be left out."], "on_the_method": {"known_error": "This sort of defect wasn't checked systematically, but donors' levels deeper than 0.1 eV were 0.4 eV from measured ones on average, and anion vacancies' 0.6 eV; formation energies were 0.5 eV off for Schottky and Frenkel pairs, nearly all in halides, and a like calculation of neutral oxygen vacancies was 0.8 eV off."}}, "run_times": {"this_property": ["Our DFT code, r²SCAN single point (9 atoms, 150 k-points): 7 s on 4 vCPUs (Intel Xeon).", "Our DFT code, HSE06 single point with band energies (9 atoms, 60 k-points, bands at 2 k-points): 7 s on 16 vCPUs (Intel Xeon).", "Our DFT code, r²SCAN single point with band energies (9 atoms, 189 k-points, bands at 4 k-points): 6 s on 4 vCPUs (Intel Xeon).", "Our DFT code, r²SCAN DFPT Γ-point phonons, permittivity and Born charges with their ground state (9 atoms, 150 k-points, further k-points of its own for the field's response): 10 s on 16 vCPUs (AMD EPYC).", "pydefect, finite-size charge corrections, 12 runs: 2 to 3 s each on 4 vCPUs (AMD EPYC), summing to 34 s.", "Its runs, timed or not, include those on the perfect crystal, and any on an element, but not those behind its hull of competing phases."]}}